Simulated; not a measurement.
{"formula": "Ag3AsS4", "space_group": "I-42m", "property": "piezoelectric response", "method": {"name": "r²SCAN, from the Berry phases and stresses of strained cells, the Born charges and the vibrations at Γ, at 0 K", "program": "dft", "known_error": "In our tests of r²SCAN on three crystals like wurtzite, d₃₃ was 2 to 20% from the measured one, and a soft crystal's coefficients, or those whose electrons' and atoms' parts largely cancel, can be much further off."}, "notes": ["The remaining notes are on the crystal's structure and ground state.", "r²SCAN puts Cu's and Ag's filled d levels too high, so such a compound's gap is typically 0.6 to 1.1 eV too narrow, and can close."], "caution": "Some of these results are doubtful; see the notes after them.", "structure": {"cell": {"a": 5.726, "c": 11.098}, "sites": [["Ag", "2a", 0, 0, 0], ["Ag", "4d", 0, 0.5, 0.25], ["As", "2b", 0, 0, 0.5], ["S", "8i", 0.222, 0.222, 0.3851]], "relaxed_in": "r²SCAN", "starting_structure": "a calculated one from the Open Quantum Materials Database"}, "values": {"largest_longitudinal_e_C_per_m2": null, "largest_longitudinal_d_pC_per_N": null, "largest_shear_d_pC_per_N": null, "size_of_hydrostatic_d_pC_per_N": null, "largest_longitudinal_g_mV_m_per_N": null, "largest_thickness_coupling_k2_percent": null, "largest_shear_thickness_coupling_k2_percent": null, "largest_clamped_film_e31f_C_per_m2": null, "largest_harvesting_figure_GPa": null, "e_C_per_m2": null, "d_pC_per_N": null}, "ground_state": {"method": "r²SCAN", "program": "dft", "energy_above_hull_meV_per_atom": 10, "magnetic_order": "none"}, "notes_on_the_results": {"notes": ["No reliable coefficients were found. The lowest vibration at Γ has a frequency of 7i cm⁻¹, which is within its error of zero, so the calculation can't tell whether the crystal would distort. That vibration's kinetic energy is 86% Ag and 14% S.", "The remaining notes are on the crystal's structure and ground state.", "The crystal lies 10 meV per atom above another structure of this formula, a measured one (COD 1509825) in space group Pmn2_1."]}, "run_times": {"this_property": ["r²SCAN DFPT Γ-point phonons, permittivity and Born charges with their ground state (8 atoms, 200 k-points, further k-points of its own for the field's response): 64 s on 16 vCPUs (AMD EPYC).", "r²SCAN DFPT Γ-point phonons with their ground state (8 atoms, 864 k-points): 2.6 min on 16 vCPUs (Intel Xeon).", "Together these used 59 vCPU-minutes."]}}